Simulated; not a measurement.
{"subject": "A step of wet etching: the Si–C bond of Si(CH₂SiH₃)₂F–CH₂SiH₃, attacked in water by HF, with 3 further water molecules", "context": "The cluster is a free molecule that stands for one site of SiC or SiCO, with no lattice to hold it. The etchant is met in dilute HF. Clusters and etchants are crossed systematically, so this needn't be a workable etch, and one step's rate isn't a film's etch rate.", "cluster_smiles": "F[Si:1](C[SiH3])(C[SiH3])[CH2:2][SiH3]", "etchant_smiles": "[FH:3]", "numbered_atoms": "1 is the centre, 2 leaves it, and 3 or an atom like it attacks. Protons on N, O, S and halogens are free to move, so the names are of the starting forms.", "total_charge": 0, "method": {"search": "A learned potential (OrbMol-v2), with a correction for the solvent that we fitted to DFT, searched at random for the complexes, intermediates and saddles, with protons passing directly or by way of the other molecules. It kept only paths on which the named etchant breaks the named bond, though a water may bind the centre too, and which leave the cluster's other bonds whole. So an attack by another of the molecules, on another bond or on a capping group may be faster. Most of that search ran on a quicker network that we taught to copy the potential, which then refined the lowest. All structures are closed shells, so no path by way of radicals, or of the solid's own electrons and holes, was searched.", "structures_and_vibrations": "B3LYP-D4 in PySCF, in a C-PCM continuum of water with SMD's radii (but at least 2 Å for metals), then converged the lowest candidates, followed each saddle downhill to both its ends by relaxations in short steps, and gave the vibrations, by differences of its forces. Its basis is def2-SVP on H to F, and def2-TZVP on heavier atoms without the main groups' f functions, with diffuse functions on N, chalcogens and halogens. Every structure, vibration and energy here is from DFT or beyond. ", "energies": "Final energies are single points by PySCF, in the def2-TZVPD basis with density fitting, in SMD's continuum of water at 25 °C, with SMD18's radii for Br and I and at least 2 Å for each metal. Elements past Kr have def2's scalar-relativistic core potentials, and there is no other relativity, no spin–orbit coupling and no counterpoise correction. The second continuum is C-PCM, with 1.2 times the van der Waals radii (1.32 Å for H, and at least 2.4 Å for metals) and no surface tensions. The values in a vacuum are on the same structures. There most ions with two or more negative charges don't bind their last electrons, which only the basis holds in. CCSD(T) is a composite estimate of its basis limit in a vacuum, with ωB97M-V's solvation energy added: Hartree–Fock in quadruple zeta, MP2's correlation extrapolated from triple and quadruple zeta (both by PySCF), and Psi4's DLPNO-CCSD(T) less its local MP2 in triple zeta, with its normal cut-offs, but for a tight one on pairs and looser ones on triples. The bases are jun-cc-pV(n+d)Z for H, B to F and Al to Cl, cc-pwCVnZ for the d block, and aug-cc-pwCVnZ less its highest diffuse shell for the heavier p block, with core potentials from Cu on. The d block's outer cores and the heavier p block's d shells are correlated, and other cores are frozen. On 14 small reactions of ours, the local approximation was 0.014 eV (0.6% of their mean size) from canonical CCSD(T) on average, and at most 0.04 eV (3%), and bound every complex a little too weakly.", "charges_and_bond_orders": "Charges, Wiberg's bond orders (both in intrinsic atomic orbitals) and frontier levels are ωB97M-V's in SMD. Atoms are numbered by their lines in that point's own structure, and angles are in degrees.", "free_energies": "A free energy adds to each method's energy the zero-point and thermal terms of a rigid rotor and harmonic oscillator, with Grimme's free-rotor entropy for soft modes, at 1 mol/L. Each state is the lowest arrangement that was found for it, with no symmetry number or entropy of conformers, so values are for one bond. Changes of conformer and of hydrogen bonds, the moves of protons away from an intermediate's centre or within the reactants' and products' complexes, and a metal's uptake of water are all taken to be fast.", "barriers_and_rates": "The barrier is the largest rise in free energy along the path, from the separate reactants, their complex, or any intermediate that is reached before that rise's top. B3LYP-D4, with estimated thermal terms, judges which minima off the path are so reached. But where such a minimum seemed deep enough to raise the barrier, and its way in lay within about 30 kJ/mol of that top, ωB97M-V at 25 °C settles it for all methods. Every method's barrier is along the path that is lowest by ωB97M-V, which needn't be its own lowest. Rates are Eyring's, with no tunnelling or recrossing. The continuum is that of pure water at 25 °C at every temperature, which is a rough stand-in for a hot or concentrated bath, and its own entropy is counted in the energy. Bringing molecules together costs a gas's entropy here, so a barrier from the separate reactants probably grows too fast with temperature, by roughly 15 kJ/mol in 100 K, and these rates give no reliable activation energy."}, "known_errors": "These calculations missed their check against measurements, in every method. On 31 measured rates of molecules in water, ωB97M-V's barriers are 13 kJ/mol (17%) off on average, which is over a hundredfold in rate. It orders 49 of 53 clearly different pairs of molecules' rates rightly, but its differences are about as far off as the measured ones are large. Against 19 etch rates of Si, Ge and their compounds, each taken as one site's barrier, it's 27 kJ/mol (30%) off, and orders only 16 of 21 clear pairs rightly, so it doesn't predict selectivities. Its 22 activation energies are 30 kJ/mol (51%) too low on average. No molecule tested an oxidation, fluoride's attack on Si, or any bond of Si or Ge but Si–O, and nothing tested HfO₂, ZrO₂, a low-k film or any III–V compound but AlN. In our own tests, three new searches in place of the one, with an earlier and less thorough way of following them up, moved 102 barriers by 4 kJ/mol (6%) on average, 13 of them by over 10, and by at most 26. Converging and vibrating the structures again in a triple-zeta basis on every atom moved 21 smaller cases' barriers by 1.2 kJ/mol (1.4%) on average, and by at most 4. The forces leave out the grid's response. Adding it, on a finer grid, moved 34 structures' free energies by 0.3 kJ/mol on average (0.4% of a typical barrier), and by at most 3.", "separate_reactants": {"about": "The zero of every level is the cluster alone at 1 mol/L, and the etchant together with its waters at 1 mol/L, each in the continuum.", "cluster": {"centre": "Si2", "centre's_charge": 1.64, "centre's_neighbours": [{"atoms": "Si2–C7", "group": "CH₂(Si), which leaves", "length_ang": 1.859, "bond_order": 0.81, "charge": -1.11}, {"atoms": "Si2–F1", "group": "F", "length_ang": 1.647, "bond_order": 0.61, "charge": -0.59, "hydrogen_bonds_accepted": 0, "angle_from_the_leaving_atom": 106}, {"atoms": "Si2–C3", "group": "CH₂(Si)", "length_ang": 1.858, "bond_order": 0.82, "charge": -1.11, "angle_from_the_leaving_atom": 112}, {"atoms": "Si2–C5", "group": "CH₂(Si)", "length_ang": 1.857, "bond_order": 0.82, "charge": -1.1, "angle_from_the_leaving_atom": 113}], "highest_filled_eV": -10.374, "lowest_empty_eV": 1.024}, "etchant_with_its_waters": {"molecules": "HF + 3 H₂O", "highest_filled_eV": -11.694}}, "mechanism": "associative: the centre takes a new group, and the bond breaks afterwards", "lowest_path_found": [{"point": "the reactants' complex", "molecules": "Si₄C₃H₁₅F + HF + 3 H₂O", "free_energy_at_25_C_kJ_per_mol": {"ωB97M-V": 28.1, "PBE0-D3(BJ)": 25.7, "r²SCAN-D4": 26.5, "LC-ωPBE-D3(BJ)": 27.7, "ωB97M-V in C-PCM": 35.5}, "energy_without_thermal_terms_by_ωB97M-V_kJ_per_mol": -26.1, "centre": "Si2", "centre's_charge": 1.63, "centre's_neighbours": [{"atoms": "Si2–C7", "group": "CH₂(Si), which leaves", "length_ang": 1.854, "bond_order": 0.82, "charge": -1.1}, {"atoms": "Si2–F1", "group": "F", "length_ang": 1.659, "bond_order": 0.59, "charge": -0.57, "hydrogen_bonds_accepted": 1, "angle_from_the_leaving_atom": 106}, {"atoms": "Si2–C3", "group": "CH₂(Si)", "length_ang": 1.855, "bond_order": 0.83, "charge": -1.1, "angle_from_the_leaving_atom": 113}, {"atoms": "Si2–C5", "group": "CH₂(Si)", "length_ang": 1.856, "bond_order": 0.83, "charge": -1.1, "angle_from_the_leaving_atom": 113}]}, {"point": "saddle 1", "what": "Between the two ends of its descents, Si2–F9 forms, H29 moves from F9 to O10 and H31 moves from O10 to O11.", "unstable_mode_per_cm": "513i", "that_mode_mostly_changes": ["O10–H31", "O11–H31"], "free_energy_at_25_C_kJ_per_mol": {"ωB97M-V": 58.7, "PBE0-D3(BJ)": 62.6, "r²SCAN-D4": 52.3, "LC-ωPBE-D3(BJ)": 62.7, "ωB97M-V in C-PCM": 75.3}, "energy_without_thermal_terms_by_ωB97M-V_kJ_per_mol": 3.4, "note": "By ωB97M-V, with the thermal terms, it lies under a neighbouring minimum, and so is no barrier from that side.", "centre": "Si2", "centre's_charge": 1.59, "centre's_neighbours": [{"atoms": "Si2–C7", "group": "CH₂(Si), which leaves", "length_ang": 1.885, "bond_order": 0.8, "charge": -1.07}, {"atoms": "Si2–F1", "group": "F", "length_ang": 1.736, "bond_order": 0.47, "charge": -0.67, "hydrogen_bonds_accepted": 0, "angle_from_the_leaving_atom": 94}, {"atoms": "Si2–C3", "group": "CH₂(Si)", "length_ang": 1.886, "bond_order": 0.8, "charge": -1.07, "angle_from_the_leaving_atom": 120}, {"atoms": "Si2–C5", "group": "CH₂(Si)", "length_ang": 1.886, "bond_order": 0.8, "charge": -1.07, "angle_from_the_leaving_atom": 119}, {"atoms": "Si2–F9", "group": "F", "length_ang": 2.018, "bond_order": 0.27, "charge": -0.62, "hydrogen_bonds_accepted": 2, "angle_from_the_leaving_atom": 85}], "other_changing_bonds": [{"atoms": "F9–H29", "length_ang": 1.519, "bond_order": 0.15}, {"atoms": "O10–H31", "length_ang": 1.234, "bond_order": 0.4}, {"atoms": "O11–H31", "length_ang": 1.187, "bond_order": 0.44}]}, {"point": "intermediate 1", "what": "an adduct", "molecules": "Si₄C₃H₁₅F₂⁻ + H₃O⁺ + 2 H₂O", "free_energy_at_25_C_kJ_per_mol": {"ωB97M-V": 64.7, "PBE0-D3(BJ)": 69.8, "r²SCAN-D4": 59.9, "LC-ωPBE-D3(BJ)": 69.7, "ωB97M-V in C-PCM": 82.0}, "energy_without_thermal_terms_by_ωB97M-V_kJ_per_mol": 1.0, "centre": "Si2", "centre's_charge": 1.59, "centre's_neighbours": [{"atoms": "Si2–C7", "group": "CH₂(Si), which leaves", "length_ang": 1.887, "bond_order": 0.8, "charge": -1.07}, {"atoms": "Si2–F1", "group": "F", "length_ang": 1.744, "bond_order": 0.46, "charge": -0.67, "hydrogen_bonds_accepted": 0, "angle_from_the_leaving_atom": 93}, {"atoms": "Si2–C3", "group": "CH₂(Si)", "length_ang": 1.888, "bond_order": 0.8, "charge": -1.07, "angle_from_the_leaving_atom": 120}, {"atoms": "Si2–C5", "group": "CH₂(Si)", "length_ang": 1.888, "bond_order": 0.8, "charge": -1.07, "angle_from_the_leaving_atom": 119}, {"atoms": "Si2–F9", "group": "F", "length_ang": 1.978, "bond_order": 0.29, "charge": -0.62, "hydrogen_bonds_accepted": 2, "angle_from_the_leaving_atom": 86}]}, {"point": "saddle 2", "what": "Between the two ends of its descents, Si2–C7 breaks, H29 moves from O10 to C7 and H33 moves from O12 to O10.", "unstable_mode_per_cm": "859i", "that_mode_mostly_changes": ["C7–H29", "O10–H29"], "free_energy_at_25_C_kJ_per_mol": {"ωB97M-V": 164.6, "PBE0-D3(BJ)": 164.2, "r²SCAN-D4": 150.9, "LC-ωPBE-D3(BJ)": 174.3, "ωB97M-V in C-PCM": 171.9}, "energy_without_thermal_terms_by_ωB97M-V_kJ_per_mol": 115.6, "centre": "Si2", "centre's_charge": 1.72, "centre's_neighbours": [{"atoms": "Si2–C7", "group": "CH₂(Si), which leaves", "length_ang": 2.419, "bond_order": 0.28, "charge": -1.15}, {"atoms": "Si2–F1", "group": "F", "length_ang": 1.668, "bond_order": 0.57, "charge": -0.57, "hydrogen_bonds_accepted": 1, "angle_from_the_leaving_atom": 80}, {"atoms": "Si2–C3", "group": "CH₂(Si)", "length_ang": 1.868, "bond_order": 0.81, "charge": -1.08, "angle_from_the_leaving_atom": 90}, {"atoms": "Si2–C5", "group": "CH₂(Si)", "length_ang": 1.869, "bond_order": 0.81, "charge": -1.08, "angle_from_the_leaving_atom": 90}, {"atoms": "Si2–F9", "group": "F", "length_ang": 1.706, "bond_order": 0.51, "charge": -0.65, "hydrogen_bonds_accepted": 0, "angle_from_the_leaving_atom": 169}], "other_changing_bonds": [{"atoms": "C7–H29", "length_ang": 1.555, "bond_order": 0.29}, {"atoms": "O10–H29", "length_ang": 1.148, "bond_order": 0.51}, {"atoms": "O10–H33", "length_ang": 1.038, "bond_order": 0.63}, {"atoms": "O12–H33", "length_ang": 1.507, "bond_order": 0.2}]}, {"point": "the products' complex", "molecules": "Si₃C₂H₁₀F₂ + SiCH₆ + 3 H₂O", "free_energy_at_25_C_kJ_per_mol": {"ωB97M-V": -75.1, "PBE0-D3(BJ)": -62.2, "r²SCAN-D4": -71.9, "LC-ωPBE-D3(BJ)": -66.7, "ωB97M-V in C-PCM": -65.1}, "energy_without_thermal_terms_by_ωB97M-V_kJ_per_mol": -116.7, "centre": "Si2", "centre's_charge": 1.84, "centre's_neighbours": [{"atoms": "Si2–C7", "group": "CH₃(Si), which leaves", "length_ang": 4.351, "bond_order": 0, "charge": -0.88}, {"atoms": "Si2–F1", "group": "F", "length_ang": 1.631, "bond_order": 0.62, "charge": -0.57, "hydrogen_bonds_accepted": 1}, {"atoms": "Si2–C3", "group": "CH₂(Si)", "length_ang": 1.834, "bond_order": 0.82, "charge": -1.13}, {"atoms": "Si2–C5", "group": "CH₂(Si)", "length_ang": 1.835, "bond_order": 0.83, "charge": -1.12}, {"atoms": "Si2–F9", "group": "F", "length_ang": 1.622, "bond_order": 0.64, "charge": -0.58, "hydrogen_bonds_accepted": 0}]}], "barrier": {"at_25_C_kJ_per_mol": {"ωB97M-V": 164.6, "PBE0-D3(BJ)": 164.2, "r²SCAN-D4": 150.9, "LC-ωPBE-D3(BJ)": 174.3, "ωB97M-V in C-PCM": 171.9}, "range_over_the_methods_kJ_per_mol": 23.4, "that_range_as_percent_of_ωB97M-V's_barrier": 14, "by_ωB97M-V_it_runs": "from the separate reactants to saddle 2", "its_parts_by_ωB97M-V_kJ_per_mol": {"energy_in_a_vacuum": 134.6, "the_continuum": -19.0, "zero_point_energy": -1.2, "thermal_enthalpy": 0.5, "minus_T_times_entropy": 49.8}, "the_same_rise_by_the_structures'_B3LYP-D4_kJ_per_mol": 184.5}, "rates": [{"celsius": 25, "barrier_by_ωB97M-V_kJ_per_mol": 164.6, "log10_of_the_rate_per_second_with_1_mol_per_L_of_etchant": {"ωB97M-V": -16.1, "PBE0-D3(BJ)": -16.0, "r²SCAN-D4": -13.6, "LC-ωPBE-D3(BJ)": -17.7, "ωB97M-V in C-PCM": -17.3}, "log10_of_the_dilute_rate_constant_from_the_separate_reactants_by_ωB97M-V_L_per_mol_s": -16.1}, {"celsius": 80, "barrier_by_ωB97M-V_kJ_per_mol": 174.4, "log10_of_the_rate_per_second_with_1_mol_per_L_of_etchant": {"ωB97M-V": -12.9, "PBE0-D3(BJ)": -12.9, "r²SCAN-D4": -10.9, "LC-ωPBE-D3(BJ)": -14.4, "ωB97M-V in C-PCM": -14.0}}], "net_reaction": {"about": "That bond's reaction with the neutral reagent, between separate molecules in the continuum with no explicit water, each at 1 mol/L but for water, which is pure. Against eight measured equilibria, ωB97M-V's net reactions are 28 kJ/mol (109%) too favourable for the four in which HF replaces a borate's OH, and 6 (47%) off on average for the rest. Against the NBS tables (Wagman et al., J. Phys. Chem. Ref. Data 11, Suppl. 2, 1982), ωB97M-V in SMD hydrates a lone HF 14 kJ/mol (43%) too weakly, and a water 4 kJ/mol (16%) too strongly, which by itself makes the side with HF too high.", "smiles": "F + F[Si](C[SiH3])(C[SiH3])C[SiH3] >> C[SiH3] + F[Si](F)(C[SiH3])C[SiH3]", "free_energy_at_25_C_kJ_per_mol": {"ωB97M-V": -131.1, "PBE0-D3(BJ)": -121.5, "r²SCAN-D4": -137.6, "LC-ωPBE-D3(BJ)": -120.3, "CCSD(T)": -130.5, "ωB97M-V in C-PCM": -134.6}, "energy_without_thermal_terms_by_ωB97M-V_kJ_per_mol": -123.4}, "other_saddles_or_held_points": {"about": "These are the structures' own B3LYP-D4 energies, with no thermal terms, above the reactants' complex. None is on the paths above.", "list": [{"between": ["the reactants' complex", "an adduct"], "is_a_saddle": true, "energy_kJ_per_mol": 58.5, "changing_bonds_ang": ["Si–O 2.55"]}, {"between": ["the reactants' complex", "the products' complex"], "is_a_saddle": true, "energy_kJ_per_mol": 157.1, "changing_bonds_ang": ["Si–C 2.09", "Si–F 2.39", "C–H 1.14"]}, {"between": ["the reactants' complex", "an intermediate with the bond whole"], "is_a_saddle": true, "energy_kJ_per_mol": 171.8, "changing_bonds_ang": ["F–H 2.52"]}]}, "starts_in_the_search": 8350, "series": ["SiF–CH₂SiH₃, with F or CH₂SiH₃ on the centre, in which what changes is the number of CH₂SiH₃ groups on the centre", "Si(CH₂SiH₃)₂F–CH₂SiH₃ with each etchant"], "structures_ang": {"the separate cluster": ["F 1.048 1.313 -1.482", "Si 0.107 0.402 -0.483", "C -1.182 1.544 0.215", "Si -0.595 3.131 1.016", "C -0.642 -0.932 -1.536", "Si -1.724 -2.186 -0.661", "C 1.240 -0.271 0.827", "Si 2.597 -1.440 0.284", "H -1.891 1.805 -0.592", "H -1.756 0.974 0.968", "H -1.744 3.900 1.565", "H 0.107 3.996 0.033", "H 0.343 2.848 2.134", "H 0.167 -1.483 -2.047", "H -1.252 -0.450 -2.322", "H -2.887 -1.521 -0.017", "H -0.960 -2.898 0.396", "H -2.241 -3.198 -1.619", "H 1.707 0.579 1.356", "H 0.615 -0.798 1.572", "H 3.482 -0.796 -0.722", "H 2.025 -2.668 -0.327", "H 3.437 -1.850 1.440"], "the reactants' complex": ["F 1.554 1.315 0.214", "Si 0.112 1.281 -0.607", "C -0.724 2.892 -0.228", "Si -1.179 3.236 1.557", "C 0.560 1.103 -2.399", "Si 1.626 -0.358 -2.887", "C -0.807 -0.187 0.053", "Si -2.513 -0.522 -0.641", "F 0.723 -1.254 3.399", "O -0.502 -3.307 1.966", "O 2.386 -0.941 1.685", "O 1.635 -3.074 0.229", "H -1.651 2.934 -0.829", "H -0.078 3.712 -0.591", "H 0.023 3.195 2.429", "H -2.145 2.223 2.057", "H -1.804 4.577 1.693", "H -0.383 1.046 -2.973", "H 1.070 2.028 -2.724", "H 1.858 -0.379 -4.354", "H 0.972 -1.639 -2.507", "H 2.946 -0.301 -2.208", "H -0.906 -0.080 1.148", "H -0.198 -1.090 -0.121", "H -2.449 -0.752 -2.108", "H -3.424 0.626 -0.393", "H -3.102 -1.730 -0.005", "H 1.331 -2.850 -0.664", "H -0.215 -2.570 2.544", "H -1.347 -3.015 1.591", "H 1.441 -1.085 2.678", "H 2.195 -0.122 1.189", "H 0.809 -3.224 0.752", "H 2.186 -1.689 1.055"], "saddle 1": ["F -2.813 0.024 -0.727", "Si -1.086 0.059 -0.564", "C -0.826 -1.344 -1.799", "Si -1.063 -3.058 -1.104", "C -1.130 -0.336 1.280", "Si -1.527 1.107 2.392", "C -0.935 1.852 -1.123", "Si -0.651 2.078 -2.952", "F 0.926 0.107 -0.400", "O 2.345 -1.735 0.578", "O 3.247 -0.337 2.327", "O 2.240 1.759 1.197", "H -1.565 -1.229 -2.611", "H 0.176 -1.298 -2.251", "H -0.884 -4.102 -2.151", "H -0.088 -3.355 -0.019", "H -2.426 -3.233 -0.533", "H -0.181 -0.776 1.624", "H -1.924 -1.085 1.449", "H -0.483 2.166 2.325", "H -1.625 0.685 3.818", "H -2.822 1.741 2.028", "H -0.106 2.353 -0.598", "H -1.866 2.385 -0.866", "H 0.622 1.447 -3.393", "H -0.579 3.520 -3.322", "H -1.750 1.475 -3.753", "H 1.683 1.241 0.561", "H 1.724 -1.072 0.129", "H 1.784 -2.449 0.925", "H 2.842 -1.090 1.505", "H 2.915 0.566 1.986", "H 4.219 -0.316 2.300", "H 1.607 2.250 1.744"], "intermediate 1": ["F -2.816 0.031 -0.740", "Si -1.081 0.054 -0.564", "C -0.839 -1.339 -1.815", "Si -1.076 -3.057 -1.128", "C -1.159 -0.360 1.277", "Si -1.511 1.086 2.400", "C -0.936 1.856 -1.106", "Si -0.633 2.097 -2.929", "F 0.888 0.084 -0.388", "O 2.350 -1.819 0.626", "O 3.261 -0.224 2.317", "O 2.242 1.718 1.123", "H -1.582 -1.218 -2.622", "H 0.162 -1.294 -2.271", "H -0.893 -4.097 -2.179", "H -0.106 -3.360 -0.041", "H -2.442 -3.236 -0.565", "H -0.227 -0.834 1.623", "H -1.978 -1.082 1.435", "H -0.432 2.109 2.347", "H -1.631 0.658 3.822", "H -2.782 1.768 2.037", "H -0.115 2.357 -0.568", "H -1.871 2.384 -0.855", "H 0.644 1.470 -3.364", "H -0.557 3.542 -3.287", "H -1.725 1.502 -3.747", "H 1.665 1.190 0.506", "H 1.731 -1.179 0.176", "H 1.784 -2.524 0.978", "H 2.925 -0.984 1.659", "H 2.879 0.665 1.885", "H 4.233 -0.192 2.278", "H 1.629 2.228 1.678"], "saddle 2": ["F 0.364 1.055 1.402", "Si -0.634 1.577 0.172", "C -2.466 1.364 0.465", "Si -2.919 0.807 2.194", "C 0.189 2.050 -1.438", "Si 2.062 2.034 -1.414", "C -0.445 -0.762 -0.414", "Si -1.395 -1.063 -1.943", "F -0.572 3.154 0.821", "O 0.451 -3.301 -0.216", "O 2.710 -0.402 1.847", "O 2.709 -2.935 0.896", "H -2.919 0.652 -0.241", "H -2.952 2.342 0.305", "H -4.397 0.735 2.348", "H -2.367 -0.542 2.488", "H -2.399 1.749 3.219", "H -0.118 3.082 -1.683", "H -0.133 1.409 -2.272", "H 2.595 2.898 -0.329", "H 2.603 2.535 -2.706", "H 2.586 0.659 -1.205", "H -0.857 -0.979 0.576", "H 0.636 -0.593 -0.445", "H -2.377 -2.175 -1.777", "H -2.198 0.089 -2.451", "H -0.484 -1.436 -3.064", "H 3.431 -3.007 0.251", "H 0.024 -2.242 -0.331", "H -0.123 -3.784 0.404", "H 1.882 0.078 1.652", "H 3.406 0.133 1.434", "H 1.376 -3.188 0.240", "H 2.730 -1.993 1.217"], "the products' complex": ["F 1.033 2.494 -0.061", "Si -0.459 2.036 -0.536", "C -1.084 0.814 0.680", "Si -1.325 1.373 2.460", "C -0.387 1.550 -2.304", "Si -1.994 1.075 -3.160", "C 1.773 -1.690 -0.789", "Si 0.370 -2.609 -1.613", "F -1.309 3.411 -0.413", "O -0.672 -2.634 2.020", "O 2.778 0.827 1.595", "O 1.361 -1.060 3.036", "H -0.381 -0.037 0.674", "H -2.050 0.427 0.309", "H -1.772 0.235 3.299", "H -0.062 1.915 3.020", "H -2.358 2.438 2.524", "H 0.311 0.698 -2.387", "H 0.064 2.386 -2.869", "H -2.650 -0.054 -2.455", "H -1.715 0.667 -4.559", "H -2.929 2.228 -3.177", "H 1.681 -1.746 0.306", "H 1.767 -0.628 -1.081", "H -0.947 -2.032 -1.236", "H 0.484 -2.533 -3.095", "H 0.369 -4.046 -1.231", "H 2.236 1.410 1.036", "H 2.743 -2.123 -1.080", "H -1.199 -2.112 1.398", "H 3.333 0.338 0.967", "H 1.137 -0.636 3.877", "H 0.029 -2.016 2.334", "H 1.827 -0.365 2.513"]}, "run_times": ["search by a learned potential (OrbMol-v2) plus a model of solvation (34 atoms): 953 s on 32 vCPUs (AMD EPYC).", "convergence of saddles, with the descents to their ends, by B3LYP-D4 in C-PCM water, in PySCF, 8 runs (34 atoms): 104 to 2,166 s each on 16 vCPUs (AMD EPYC).", "relaxation of the lowest candidates by B3LYP-D4 in C-PCM water, in PySCF, 3 runs (34 atoms): 554 to 638 s each on 16 vCPUs (AMD EPYC, Intel Xeon).", "vibrations by B3LYP-D4 in C-PCM water, in PySCF, 5 runs (34 atoms): 721 to 1,459 s each on 32 vCPUs (AMD EPYC, Intel Xeon).", "def2-TZVPD single points in PySCF, in four functionals in SMD water, and in ωB97M-V also in C-PCM and a vacuum, 6 runs (34 atoms): 714 to 1,071 s each on 8 vCPUs (AMD EPYC, Intel Xeon).", "search by a learned potential (OrbMol-v2) plus a model of solvation, 3 runs (11 to 23 atoms): 29 to 260 s each on 16 vCPUs (AMD EPYC).", "relaxation of the lowest candidates by B3LYP-D4 in C-PCM water, in PySCF (23 atoms): 201 s on 8 vCPUs (AMD EPYC).", "vibrations by B3LYP-D4 in C-PCM water, in PySCF, 2 runs (17 to 23 atoms): 193 to 598 s each on 16 vCPUs (AMD EPYC).", "relaxation of the lowest candidates by B3LYP-D4 in C-PCM water, in PySCF, 4 runs (2 to 17 atoms): 12 to 131 s each on 4 vCPUs (AMD EPYC, Intel Xeon).", "vibrations by B3LYP-D4 in C-PCM water, in PySCF, 3 runs (2 to 11 atoms): 7 to 113 s each on 4 vCPUs (AMD EPYC, Intel Xeon).", "search by a learned potential (OrbMol-v2) plus a model of solvation, 2 runs (2 to 8 atoms): 11 to 21 s each on 4 vCPUs (AMD EPYC, Intel Xeon).", "def2-TZVPD single points in PySCF, in four functionals in SMD water, and in ωB97M-V also in C-PCM and a vacuum, 5 runs (2 to 23 atoms): 11 to 514 s each on 4 vCPUs (AMD EPYC)."]}